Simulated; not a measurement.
{"material": "P2₁3 PdGa(110) on Pm-3m TmAu(110)", "family": "joints between two conductors", "design": {"substrate": "TmAu", "film": "PdGa", "fit": 1}, "method": "One abrupt interface between two stoichiometric slabs in vacuum, at 0 K, with the film strained to the substrate. Indices are on the axes of each space group's standard setting. Each crystal was relaxed beforehand in r²SCAN+rVV10 in VASP. The learned potential PET-MAD ranked its faces and endings, and with D3 chose the arrangement, and but for magnetic metals and some other magnets set the film's thinning and inner displacements and each slab's far face, which DFT holds as they are. r²SCAN+rVV10 in our DFT code (PAW, 480 eV, dipole correction) relaxed up to 6 Å on each side of the interface, and the same atoms of each slab alone, for up to three pairs of endings. The values are those of the pair with the highest work of separation less the cost of its two cuts, which is the potential's less what the bare slabs gain in DFT.", "check_against_measurements": {"summary": "The works were compared with published values for 30 pairs. The 6 pairs of solid elements, whose values rest on estimated surface energies, were 0.27 J/m² off (root mean square), but the 24 of a metal on a carbide, nitride or boride, mostly measured as liquid drops and then raised by 28% (the median by which the solid metals' calculated surface energies exceed their liquids' measured surface tensions), were 1.3 J/m² too high on average, and their differences hardly beat predicting none (1.15 against 1.26 J/m²). The work functions of 41 faces, nearly all of elements, were 0.31 eV off, and 0.11 eV too low on average. Works between other compounds, and the distance, are unchecked. About a fifth of the library was added after this comparison: most of its magnets, ordered alloys and semimetals, every crystal of over 24 atoms, and those with Pr, Nd or a noble gas.", "properties": {"work of separation": {"bar": "missed, with an error in a change of 1.18 J/m², against a bar of 0.45 and 1.44 for predicting no change", "least_change_taken_as_resolved": "1.45 J/m²"}, "contact potential": {"bar": "missed, with an error in a change of 0.41 eV, against a bar of 0.30 and 0.82 for predicting no change", "least_change_taken_as_resolved": "0.45 eV"}}}, "known_limit": "Where our DFT code holds a lanthanide's 4f shell in the core, it uses pslibrary's PAW files with an added f projector. That projector was set by agreement with VASP, so a repeat in VASP isn't wholly independent.", "warnings": ["The 4f electrons of Tm are held in the core, as for a trivalent atom, by pslibrary's PAW files with an added f projector that was set by agreement with VASP.", "Nothing tests how far the two crystals would react in time, or whether this interface could be grown. Other faces, endings or oxygen contents can give very different values."], "substrate": {"formula": "TmAu", "space_group": "Pm-3m", "lattice_lengths_A": [3.51, 3.51, 3.51], "face": "(110)", "cells_in_the_ending": 1, "outer_planes_before_relaxing": "TmAu, TmAu at 2.5 Å", "on_the_relaxed_bare_face": "each element's outermost atom lies at a depth of 0.0 Å for Tm and 0.2 Å for Au", "bare_work_function_eV": 3.62}, "film": {"formula": "PdGa", "space_group": "P2_13", "lattice_lengths_A": [4.889, 4.889, 4.889], "face": "(110)", "cells_in_the_ending": 1, "outer_planes_before_relaxing": "PdGa, Pd₂ at 0.9 Å, PdGa at 1.7 Å, Ga at 2.4 Å", "on_the_relaxed_bare_face": "each element's outermost atom lies at a depth of 0.0 Å for Ga and 0.1 Å for Pd", "note": "The lattice lengths are the unstrained crystal's, and the bare levels the strained film's.", "bare_work_function_eV": 4.58}, "fit": "1 cell of PdGa(110) on 2 of TmAu(110), with [001] along [1-10], in 34.8 Å² and 52 atoms; the film is strained by +1.5% and +1.5% in the plane and −1.4% along its normal", "values": {"work_of_separation_J_per_m2": 3.0, "shortest_distance_across_A": 2.65, "contact_potential_eV": 0.96}, "standard_errors": {}, "definitions": {"work_of_separation_J_per_m2": "The energy to part the interface into two relaxed slabs, with the film still strained.", "shortest_distance_across_A": "The shortest distance between an atom of the substrate and one of the film.", "contact_potential_eV": "The film's work function less the substrate's, on the bare faces that join."}, "search": ["the learned potential PET-MAD, with D3's dispersion, relaxed 30 placings of 3 pairs of endings, and has a work of separation of 2.97 J/m² for this one", "TmAu ends, before relaxing and in one cell of its face, in TmAu, TmAu at 2.5 Å", "PdGa ends, before relaxing and in one cell of its face, in PdGa, Pd₂ at 0.9 Å, PdGa at 1.7 Å, Ga at 2.4 Å", "PdGa is chiral, and the search may have laid it in either hand", "the potential has no spin, and was given Y in place of Tm"], "other_endings": ["in the same DFT with PdGa ending in Ga, PdGa at 0.6 Å, Pd₂ at 1.5 Å, PdGa at 2.4 Å, which ranks 0.16 J/m² behind: contact potential +1.19 eV and work of separation 2.73 J/m², with a bare work function of 4.81 eV for PdGa and Ga–Au nearest across (its joined cell's furthest atom, of Tm, moved 0.59 Å)", "in the same DFT with PdGa ending in Ga, Ga at 0.4 Å, PdGa at 1.1 Å, Pd₂ at 2.0 Å, which ranks 0.68 J/m² behind: contact potential +0.82 eV and work of separation 2.33 J/m², with a bare work function of 4.44 eV for PdGa and Ga–Au nearest across (its joined cell's furthest atom, of Tm, moved 0.44 Å)"], "bonding": "shortest distance across 2.65 Å (Ga–Au, the film's atom first); contacts within 1.17 times their covalent radii and 0.7 Å of both atoms' shortest: Ga–Au 2.9 per nm² at 2.65 Å, Pd–Au 11.5 per nm² at 2.73–3.07 Å, Pd–Tm 17.2 per nm² at 2.76–3.46 Å, Ga–Tm 5.7 per nm² at 3.02 Å", "structure": {"cell_A": [[0.0, 4.963, 0.0], [-7.019, 0.0, 0.0], [0.0, 0.0, 38.4]], "symbols": "Tm Au Tm Au Tm Au Tm Au Tm Au Tm Au Tm Au Tm Au Tm Au Tm Au Ga Ga Pd Ga Pd Pd Pd Ga Ga Ga Pd Ga Pd Pd Pd Ga Ga Ga Pd Ga Pd Pd Pd Ga Ga Ga Pd Ga Pd Pd Pd Ga", "substrate_atoms": 20, "positions_from_the_learned_potential_A": [[-3.51, 4.96, 6.76], [-1.76, 2.48, 7.07], [-3.51, 2.48, 9.45], [-1.76, 4.96, 9.25], [-3.51, 0.0, 12.0], [-1.75, 2.48, 12.0], [-3.48, 2.48, 14.6], [-1.82, 4.96, 14.67], [-3.49, 4.91, 17.54], [-1.66, 2.51, 16.87], [-0.0, 4.96, 6.76], [-5.27, 2.48, 7.07], [-0.0, 2.48, 9.45], [-5.26, 4.96, 9.25], [0.0, 0.0, 12.0], [-5.26, 2.48, 12.0], [-6.98, 2.5, 14.45], [-5.15, 0.01, 14.86], [-0.08, 0.05, 17.13], [-5.33, 2.44, 16.87], [-2.48, 4.12, 31.64], [-0.7, 2.2, 31.37], [-0.12, 4.75, 30.72], [-4.99, 1.17, 30.67], [-4.38, 3.61, 30.08], [-2.59, 1.19, 29.8], [-6.84, 2.25, 28.98], [-1.96, 3.71, 29.0], [-6.1, 4.63, 28.4], [-4.35, 2.17, 28.0], [-3.64, 4.72, 27.34], [-1.51, 1.23, 27.34], [-0.86, 3.68, 26.61], [-6.13, 1.19, 26.37], [-3.34, 2.22, 25.64], [-5.45, 3.72, 25.66], [-2.6, 4.64, 25.01], [-0.86, 2.17, 24.57], [-0.13, 4.71, 23.97], [-5.02, 1.25, 23.94], [-4.37, 3.7, 23.29], [-2.58, 1.18, 22.96], [-6.89, 2.21, 22.2], [-1.96, 3.71, 22.22], [-6.18, 4.65, 21.66], [-4.33, 2.12, 21.31], [-3.62, 4.73, 20.63], [-1.48, 1.19, 20.29], [-0.95, 3.66, 19.71], [-6.05, 1.09, 19.58], [-3.36, 2.32, 19.01], [-5.53, 3.55, 19.26]], "relaxed_positions_A": [[-3.51, 4.96, 6.76], [-1.76, 2.48, 7.07], [-3.51, 2.48, 9.45], [-1.76, 4.96, 9.25], [-3.51, 0.0, 12.0], [-1.75, 2.48, 12.0], [-3.5, 2.47, 14.48], [-1.84, 4.96, 14.5], [-3.5, 4.9, 17.32], [-1.66, 2.52, 16.66], [-0.0, 4.96, 6.76], [-5.27, 2.48, 7.07], [-0.0, 2.48, 9.45], [-5.26, 4.96, 9.25], [0.0, 0.0, 12.0], [-5.26, 2.48, 12.0], [-6.99, 2.49, 14.34], [-5.14, 0.0, 14.68], [-0.07, 0.03, 16.93], [-5.36, 2.42, 16.68], [-2.45, 4.16, 31.44], [-0.67, 2.25, 31.17], [-0.09, 4.8, 30.51], [-4.96, 1.22, 30.47], [-4.35, 3.66, 29.88], [-2.56, 1.23, 29.59], [-6.81, 2.29, 28.77], [-1.93, 3.76, 28.79], [-6.08, 4.67, 28.2], [-4.32, 2.21, 27.79], [-3.61, 4.76, 27.14], [-1.48, 1.28, 27.13], [-0.83, 3.73, 26.41], [-6.1, 1.23, 26.17], [-3.31, 2.27, 25.44], [-5.42, 3.77, 25.46], [-2.57, 4.69, 24.8], [-0.83, 2.22, 24.37], [-0.1, 4.77, 23.77], [-4.98, 1.27, 23.75], [-4.34, 3.71, 23.06], [-2.55, 1.19, 22.74], [-6.88, 2.27, 21.96], [-1.94, 3.73, 22.01], [-6.14, 4.7, 21.48], [-4.32, 2.13, 21.09], [-3.61, 4.73, 20.38], [-1.49, 1.2, 20.07], [-0.98, 3.67, 19.43], [-6.06, 1.07, 19.35], [-3.39, 2.28, 18.76], [-5.54, 3.53, 19.08]], "largest_force_eV_per_A": 0.036}, "run_times": ["structure search with the learned potential PET-MAD and D3 (52 atoms): 112 s on 16 vCPUs (AMD EPYC).", "r²SCAN+rVV10 relaxation of a slab in our DFT code, 7 runs (20 to 52 atoms): 40 to 230 s each on 16 vCPUs (AMD EPYC, Intel Xeon).", "r²SCAN+rVV10 single point of a slab in our DFT code, 7 runs (20 to 52 atoms): 41 to 418 s each on 16 vCPUs (Intel Xeon)."]}